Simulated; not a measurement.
{"formula": "CsGa3", "space_group": "I-4m2", "property": "elastic stiffness", "method": {"name": "r²SCAN, from the stresses under strains of about 1% with the atoms relaxed, at 0 K", "program": "dft", "known_error": "In our tests of r²SCAN on semiconductors and insulators without moments, the bulk modulus was typically 6% from the measured one (167 crystals), and the shear modulus 4%, mostly too high (57)."}, "notes": ["The constants are the independent ones, in Voigt's notation, with x along a and y in the plane of a and b.", "The first three moduli are a polycrystal's, as Hill's means of Reuss's and Voigt's bounds, and they give the sound speeds and the Debye temperature. The hydrostatic bulk modulus is a single crystal's, in the limit of zero pressure. The minimum conductivity is Cahill's estimate of what vibrations alone would carry in the same solid fully disordered, at high temperature, and isn't the crystal's.", "An elastically stable crystal can still have unstable vibrations."], "caution": "The crystal's structure or ground state is in some doubt; see the notes after the results.", "structure": {"cell": {"a": 6.396, "c": 15.265}, "sites": [["Cs", "2a", 0, 0, 0], ["Cs", "4f", 0, 0.5, 0.1274], ["Ga", "2b", 0, 0, 0.5], ["Ga", "8i", 0.2091, 0, 0.2253], ["Ga", "8i", 0.3077, 0, 0.389]], "relaxed_in": "r²SCAN", "starting_structure": "a calculated one from the Materials Project"}, "values": {"bulk_modulus_GPa": 35.7, "shear_modulus_GPa": 30.8, "young_modulus_GPa": 71.7, "poisson_ratio": 0.16, "elastically_stable": true, "elastic_constants_GPa": {"C11": 85.5, "C12": 6.1, "C13": 11.5, "C33": 92.4, "C44": 31.9, "C66": 18.1}, "density_g_per_cm3": 5.46, "hydrostatic_bulk_modulus_GPa": 35.6, "bulk_modulus_bounds_GPa": [35.6, 35.7], "shear_modulus_bounds_GPa": [29.5, 32.0], "universal_anisotropy_index": 0.42, "bulk_over_shear_modulus": 1.16, "young_moduli_along_x_y_z_GPa": [83.8, 83.8, 89.5], "linear_compressibilities_along_x_y_z_per_TPa": [9.87, 9.87, 8.37], "longitudinal_sound_speed_km_per_s": 3.75, "transverse_sound_speed_km_per_s": 2.37, "mean_sound_speed_km_per_s": 2.61, "debye_temperature_K": 262, "minimum_lattice_thermal_conductivity_W_per_m_K": 0.54}, "ground_state": {"method": "r²SCAN", "program": "dft", "energy_above_hull_meV_per_atom": 0, "magnetic_order": "none"}, "notes_on_the_results": {"notes": ["The remaining notes are on the crystal's structure and ground state.", "In r²SCAN, a gap as narrow as this crystal's is often half the real one, or less."]}, "run_times": {"this_property": ["r²SCAN relaxation in a fixed cell for the elastic constants, 4 runs (12 atoms, 11×11×11 k-mesh): from 2.6 min (3 steps) to 8.4 min (6 steps) on 16 vCPUs (AMD EPYC), summing to 21 min."]}}